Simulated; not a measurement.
{"formula": "Tl4BiF7", "space_group": "C2/m", "property": "Bader charges", "method": {"name": "r²SCAN+rVV10, with Bader's analysis of the density", "program": "our DFT code", "known_error": "In our tests on over 100 crystals, our DFT code's and VASP's mean charges of an element differed by 0.01 e in the median, and by about 0.3 e at most, in perchlorates, where our DFT code's match a calculation with all the electrons."}, "notes": ["A Bader charge is not an oxidation state: in a salt it's usually smaller, and in an alloy it also counts how the atoms share the space.", "Our own script averages the atoms' charges, and gives any maximum of the density on a bond between two like atoms of a non-metal or metalloid to those atoms.", "The values leave out spin–orbit coupling.", "The remaining notes are on the crystal's structure and ground state.", "Without spin–orbit coupling, the gap in r²SCAN+rVV10 of a compound of Pb, Bi or Po can be far wider than the real one, as it is in PbTe and Bi₂Te₃.", "With spin–orbit coupling a gap in r²SCAN+rVV10 is usually too narrow, so it needn't be nearer the real one than the gap without."], "values": {"mean_charges_e": {"Tl": 0.84, "Bi": 2.23, "F": -0.8}, "mean_basin_volumes_Å3": {"Tl": 28.8, "Bi": 17.1, "F": 16.0}}, "structure": {"cell": {"a": 18.526, "b": 4.509, "c": 6.265, "beta": 110.86}, "sites": [["Tl", "4i", 0.2848, 0, 0.782], ["Tl", "4i", 0.4067, 0, 0.4382], ["Bi", "2a", 0, 0, 0], ["F", "2b", 0, 0.5, 0], ["F", "4i", 0.0787, 0, 0.7969], ["F", "4i", 0.1093, 0, 0.3148], ["F", "4i", 0.276, 0, 0.165]], "relaxed_in": "r²SCAN+rVV10", "starting_structure": "a calculated one from the Alexandria database"}, "ground_state": {"method": "r²SCAN+rVV10", "program": "our DFT code", "energy_above_hull_meV_per_atom": 84, "magnetic_order": "none"}, "run_times": {"this_property": ["Our DFT code, r²SCAN+rVV10 single point with Bader charges (12 atoms, 196 k-points): 14 s on 16 vCPUs (Intel Xeon)."]}}